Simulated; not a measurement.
{"formula": "Ba2Au3Sn4Ge", "space_group": "P-4m2", "property": "Mössbauer parameters", "of": {"nucleus": "119Sn"}, "method": {"name": "r²SCAN", "program": "dft", "known_error": "In our tests its isomer shifts missed 27 measured ones by 0.12 mm/s on average, and its splittings were typically a quarter off, and too large for tin(II)."}, "notes": ["The parameters are for atoms at rest. Velocities are for the γ ray of 23.87 keV. The splitting has the sign of eQVzz, for the excited level's tabulated quadrupole moment Q of −132 mb (Stone, IAEA, INDC(NDS)-0833, 2021). A site's number counts its element's sites in the structure's order.", "The isomer shift is against CaSnO₃ or SnO₂, from the density at the nucleus by a straight line that is fitted to the measured shifts of 27 sites. How well it ranks similar crystals hasn't been tested.", "Spin–orbit coupling is left out, which can move the gradients at and beside Au and Sn. In our tests it moved some heavy elements' by next to nothing, and Bi's in Bi₂Se₃ by over half."], "values": {"sites": {"Sn1": {"isomer_shift_mm_per_s": 2.2, "quadrupole_splitting_mm_per_s": 1.23, "Vzz_1e21_V_per_m2": -14.8, "asymmetry": 0, "Vzz_axis": "along c"}, "Sn2": {"isomer_shift_mm_per_s": 2.22, "quadrupole_splitting_mm_per_s": 1.21, "Vzz_1e21_V_per_m2": -14.6, "asymmetry": 0, "Vzz_axis": "along c"}, "Sn3": {"isomer_shift_mm_per_s": 2.01, "quadrupole_splitting_mm_per_s": -0.88, "Vzz_1e21_V_per_m2": 10.6, "asymmetry": 0.07, "Vzz_axis": "at right angles to c"}}, "mean_isomer_shift_mm_per_s": 2.11}, "structure": {"cell": {"a": 4.884, "c": 11.114}, "sites": [["Ba", "2g", 0, 0.5, 0.2437], ["Au", "1a", 0, 0, 0], ["Au", "2g", 0, 0.5, 0.6282], ["Sn", "1c", 0.5, 0.5, 0.5], ["Sn", "1d", 0, 0, 0.5], ["Sn", "2g", 0, 0.5, 0.8742], ["Ge", "1b", 0.5, 0.5, 0]], "relaxed_in": "r²SCAN", "starting_structure": "a calculated one from the Alexandria database"}, "ground_state": {"method": "r²SCAN", "program": "dft", "energy_above_hull_meV_per_atom": 13, "magnetic_order": "none"}, "notes_on_the_results": {"notes": ["By Löwdin's projections, Sn1's valence shell holds 1.55 s and 2.78 p electrons, of which the p orbital along the axis of Vzz holds 1.07 electrons, and the two across it 0.86 each on average; Sn2's valence shell holds 1.56 s and 2.75 p electrons, of which the p orbital along the axis of Vzz holds 1.06 electrons, and the two across it 0.85 each on average; Sn3's valence shell holds 1.43 s and 2.80 p electrons, of which the p orbital along the axis of Vzz holds 0.78 electrons, and the two across it 1.01 each on average. These counts move charge from anions to cations, so they compare only between sites with like neighbours, and to about 0.03 electron. In our tests such counts followed large changes of a gradient, but not always those of about 10%. In a few test crystals an s electron was worth about +3.6 mm/s of shift, and a p electron −0.4."]}, "run_times": {"this_property": ["r²SCAN single point with electric field gradients (10 atoms, 1,440 k-points): 31 s on 16 vCPUs (AMD EPYC).", "r²SCAN single point with electric field gradients (10 atoms, 648 k-points): 40 s on 4 vCPUs (AMD EPYC).", "r²SCAN single point (10 atoms, 300 k-points): 32 s on 4 vCPUs (AMD EPYC).", "Together these used 13 vCPU-minutes."]}}